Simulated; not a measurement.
{"film": "amorphous In–Zn oxide (In:Zn = 1:5)", "defect": "one added O", "series": "Added O atoms in amorphous In–Zn oxide (In:Zn = 1:5), from site to site", "method": "Plane-wave PAW DFT in our DFT code, at the one k-point (¼, ¼, ¼) and at the film's own fixed lattice. r²SCAN found the structures, with the middle of a smooth cutoff at 330 eV in the searches and then at 540 eV. HSE06, DD-PBE0 and HISS are single points at those structures, at 510 eV. DD-PBE0 has 1/ε∞ = 0.253 of exact exchange, by the film's calculated ε∞, and HISS is a double range-separated hybrid. An even number of electrons was relaxed without spin, and then tested for a lower magnetic state in r²SCAN, but in the hybrids only at a peroxide's saddles with a narrow gap. \"HSE06, relaxed\" is no single point, but has each structure converged again in HSE06. At each charge DFT relaxed starting structures about the site. Where a first round of those gave a form of the wanted sort, with an even number of electrons, a learned potential proposed more. The lowest form of that sort was taken, which needn't be the lowest in the cell. Where hops were searched, it then settled, step by step, into any lower minimum that it reaches with its charge kept, either over less than 0.2 eV or, if that minimum is no hop away, by a way no higher than its lowest hop. The film wasn't annealed about it. At −2 the added O is an oxide ion like the rest, and is taken to be the one that is left over when all O are matched to the perfect film's sites by the least movement. At 0 two O are bonded, as a peroxide. The first starts lay within about 3.5 Å of the chosen O, and were followed wherever they relaxed to. The charge −1, which has one hole within 4.2 Å of the added O, was searched from their forms. A single hole counts as trapped if two atoms have at least 0.45 of its spin in r²SCAN, by Hirshfeld's moments. r²SCAN tends to spread a hole, and to distort the film too little about it. It may find none where a hybrid would, and the hybrids' single points may bind one too weakly. That, or a missed form, would make the correlation energy U too low. So a hole was also relaxed in HSE06 directly, with the metals pushed back from one O near the defect, and the spin set there. It began from r²SCAN's lowest minimum, or from the form with no hole, and r²SCAN's starts may include its result. In \"HSE06, relaxed\", levels and comparisons between sites take the lower of the two forms, unless that hole went over 4.2 Å away. Where it's over 0.1 eV the lower, those comparisons leave out the other methods' values that involve this charge, as a film's means always do. They leave out those values in every method where HSE06's hole didn't stay at the defect, and r²SCAN's lies over 0.2 eV above one that spread or went elsewhere. A formation energy has the Fermi level at the same method's conduction edge, counts O from ½O₂ at rest, and has Kumagai and Oba's correction for a charge's images. A level (q/q′) is the Fermi level at which those charges' lowest forms tie. Unless they say otherwise, levels are counted from the same method's conduction edge in the perfect cell, with its atoms at rest, so a positive one is in the band. The valence edge is that cell's highest filled level, and a level under it means that the holes would rather be in the band. Two charges' forms may lie at different places, and what is calculated from both then includes the energy of that move. The edges are from a 2×2×2 mesh through Γ. Electrons that spread over more than a quarter of the atoms are the band's, and give no value. Atoms' charges and spins, lengths and harmonic wavenumbers are r²SCAN's, the last with all but the defect's own atoms held. A free energy adds the ideal gases, those atoms' modes and an O₂'s spin states, less the chosen O's three modes for each O of the film that those atoms include or replace, and no other change in the film's vibrations or edges. To see whether the glass itself had relaxed, each of r²SCAN's forms was undone and relaxed, which can miss a gain. A form one hop away wasn't, and may include one. It's the end of a hop that was recorded, and others may end lower. In, Ga and Zn count as bonded to O, F or N within 2.65, 2.35 and 2.5 Å, and to Cl within 0.35 more. Two anions are bonded within 2.1 Å, or 2.3 with Cl. A metal's count of O leaves out an added O₂. Its bond to O is broken or made if it passes that length by 0.15 Å on both sides. Coordinates are in Å from the middle of the defect's anions, or from the O that has most of a lone hole, as are a form's distances to the chosen site and to other forms. The film's change leaves out any atom that is added or taken out, with its bonds.", "film's_making": "The film is modelled by 6 cubic, periodic and stoichiometric cells of 150 atoms, with no surface and no hydrogen of their own. A learned potential cooled each from a melt, at 30 K/ps from 1,900 to 700 K, at no pressure. Most compositions were cooled more slowly, but those like this one then tend to crystallise. 2 more of this film's cells were dropped for beginning to crystallise. r²SCAN relaxed the cells to zero pressure, though a cube keeps a shear stress of about 1 GPa, and aged them: it put a vacancy (neutral, and +2) or a proton at each O, or a hydride beside each metal atom, relaxed, undid that and relaxed again, and kept any form that was over 0.04 eV lower with no O–O or metal–metal bond. A wider search can still find lower ones. A sputtered or ALD film isn't made so, and its structure may differ.", "known_errors": "At 30 sites of ten such defects in three compositions, r²SCAN's search was repeated with up to twice the starts and other random shakes. Of their 55 forms, 51 kept their energy within 0.05 eV. The other four differed by 0.3 to 0.5 eV (20 to 35% of r²SCAN's mean gap), two each way, so a search can miss a lower form. In cells four times as large, relaxed again in r²SCAN at the lower cutoff and with no new search, 55 formation energies moved by 0.13 eV, and 39 levels by 0.12 (root mean squares; both about 9% of that gap). Those of charged added O, of two holes and of two trapped electrons moved by up to 0.5. At the same structures, 16 r²SCAN levels differed in VASP by 0.04 eV, and 47 formation energies by 0.08 (root mean squares; 3 and 6% of that gap). From each method's conduction edge, 27 two-electron levels of added O, and of N, F or Cl in an O's place, lay on average 0.60 eV higher in r²SCAN than in the RPA with G₀W₀'s edge, and 0.42 higher in HSE06 (20 and 14% of G₀W₀'s gap). DD-PBE0's and HISS's differed from the RPA's by 2 and 4% of it (root mean squares).", "lab_check": "No energy or level of this defect in an amorphous film was compared with a measurement, so those and their trends with composition are unchecked. We found no sound measured energy of a peroxide of In, Ga or Zn. In crystals, the enthalpies of making Li₂O₂, SrO₂ and BaO₂ from their metals' oxides and O₂ were compared with measured ones, at 298 K and with r²SCAN's harmonic modes. HSE06's were too high by 0.29 eV for each added O (a root mean square; 49% of their size), which misses our bar of 0.2 eV, DD-PBE0's by 49%, HISS's by 41% and r²SCAN's by 27%. HSE06's changes between metals were off by 17% of the measured changes, within our bar of 50%. HSE06's gap of amorphous InGaZnO₄ is 21% under measured ones, and DD-PBE0's and HISS's are 8 to 9% over.", "cell": {"atoms": "In12 Zn60 O78", "side_Å": 12.24, "film's_density_g/cm³": 5.92}, "site": "cell 2, site 94, an O that was chosen at random, apart from its cell's others", "cell's_gap_eV": {"r²SCAN": 0.86, "HSE06": 1.95, "DD-PBE0": 2.67, "HISS": 2.81, "HSE06, relaxed": 1.99}, "calculated_static_permittivity_in_the_correction": 12.1, "charges": [{"charge": "0", "starting_structures": "51", "it_is": "a peroxide ion", "bonds": ["O–O at 1.479 Å"], "its_anions": [{"atom": "O", "its_metals_(and_how_many_O_each_has)": "Zn at 1.99 Å (4 O), Zn at 2.01 Å (5 O), Zn at 2.30 Å (5 O)", "Bader_charge_e": -0.72}, {"atom": "O", "its_metals_(and_how_many_O_each_has)": "Zn at 1.96 Å (4 O), Zn at 2.05 Å (5 O)", "Bader_charge_e": -0.71}], "from_the_chosen_site_Å": 3.17, "film's_change": {"furthest_move": "O by 0.73 Å", "move_over_0.5_Å": "1 O and 1 Zn", "bonds_broken": "2 Zn–O"}, "atoms_within_3.5_Å_xyz": "O -0.43 -0.60 0.00; O 0.43 0.60 0.00; Zn 0.48 -1.65 1.43; Zn -0.52 2.31 -0.03; Zn -1.25 -1.25 -1.72; Zn 1.80 0.89 -1.49; Zn -2.34 -1.29 1.09; O 1.11 -0.27 2.69; Zn 2.35 0.80 1.67; O 2.73 -0.97 -1.14; O -1.88 0.60 -2.47; Zn -0.78 0.14 3.23; O -2.43 2.28 0.09; O 2.85 1.75 0.02; O 0.70 2.95 -1.50; O -1.12 -2.09 2.46; Zn 1.75 -2.70 -1.18; O 1.90 -2.74 0.83; O -0.03 -2.91 -1.83; O -2.45 -2.38 -0.44; O -2.61 0.23 2.28", "its_own_atoms'_wavenumbers_cm⁻¹": [875, 473, 430, 349, 248, 239], "formation_energy_eV": {"r²SCAN": 0.72, "HSE06": 0.87, "DD-PBE0": 0.86, "HISS": 0.7, "HSE06, relaxed": 0.85}, "to_add_for_a_free_energy_eV": {"against": "0.2 bar of O₂"}}, {"charge": "−1", "starting_structures": "14", "its_anions": [{"atom": "O", "its_metals_(and_how_many_O_each_has)": "Zn at 2.16 Å (5 O), In at 2.23 Å (6 O), Zn at 2.25 Å (5 O), In at 2.27 Å (7 O), Zn at 2.39 Å (5 O)", "Bader_charge_e": -1.02, "spin": 0.51}], "atoms_with_at_least_0.1_of_the_hole's_spin": [{"atom": "O", "its_metals_(and_how_many_O_each_has)": "Zn at 2.16 Å (5 O), In at 2.23 Å (6 O), Zn at 2.25 Å (5 O), In at 2.27 Å (7 O), Zn at 2.39 Å (5 O)", "Bader_charge_e": -1.02, "spin": 0.51, "is_the_defect's_own_atom": true}, {"atom": "O", "its_metals_(and_how_many_O_each_has)": "Zn at 1.95 Å (4 O), Zn at 1.97 Å (5 O), Zn at 2.18 Å (5 O), In at 2.24 Å (7 O)", "Bader_charge_e": -1.17, "spin": 0.21, "from_the_first_Å": 2.4, "is_the_defect's_own_atom": false}, {"atom": "O", "its_metals_(and_how_many_O_each_has)": "Zn at 1.92 Å (5 O), Zn at 2.02 Å (5 O), Zn at 2.04 Å (4 O), Zn at 2.07 Å (5 O)", "Bader_charge_e": -1.24, "spin": 0.11, "from_the_first_Å": 2.64, "is_the_defect's_own_atom": false}], "from_the_chosen_site_Å": 2.44, "film's_change": {"furthest_move": "O by 1.31 Å", "move_over_0.5_Å": "5 O and 1 Zn", "bonds_broken": "2 In–O and 3 Zn–O", "bonds_made": "1 In–O and 2 Zn–O"}, "atoms_within_3.5_Å_xyz": "O 0.00 0.00 0.00; Zn -0.30 -0.49 2.08; In -0.31 1.56 -1.57; Zn 1.87 1.06 0.65; In 1.03 -2.00 -0.28; Zn -2.32 -0.52 -0.27; O -1.10 -1.89 -0.98; O 0.76 1.23 2.21; O 1.81 1.78 -1.19; O 2.74 -0.72 0.39; O 0.84 -2.09 1.85; O -2.39 1.24 -1.16; O -2.24 -0.60 1.82; O 1.40 -1.44 -2.36; O -0.59 3.22 -0.15; O -0.97 0.35 -3.22; Zn 2.13 0.42 -2.65; Zn -0.38 2.92 1.83; Zn -0.54 -1.59 -3.07", "formation_energy_eV": {"r²SCAN": 0.6, "HSE06": 0.85, "DD-PBE0": 0.52, "HISS": 0.3, "HSE06, relaxed": 0.8}, "of_which_the_images'_correction_in_r²SCAN_eV": 0.13, "the_hole_as_it_relaxed_in_HSE06_directly,_with_that_method's_lengths_and_spins": {"its_anions": [{"atom": "O", "its_metals_(and_how_many_O_each_has)": "Zn at 2.19 Å (5 O), In at 2.23 Å (6 O), In at 2.27 Å (7 O), Zn at 2.36 Å (5 O), Zn at 2.41 Å (5 O)", "spin": 0.65}], "atoms_with_at_least_0.1_of_the_hole's_spin": [{"atom": "O", "its_metals_(and_how_many_O_each_has)": "Zn at 2.19 Å (5 O), In at 2.23 Å (6 O), In at 2.27 Å (7 O), Zn at 2.36 Å (5 O), Zn at 2.41 Å (5 O)", "spin": 0.65, "is_the_defect's_own_atom": true}, {"atom": "O", "its_metals_(and_how_many_O_each_has)": "Zn at 1.96 Å (4 O), Zn at 1.98 Å (5 O), Zn at 2.18 Å (5 O), In at 2.23 Å (7 O)", "spin": 0.22, "from_the_first_Å": 2.3, "is_the_defect's_own_atom": false}], "from_the_chosen_site_Å": 2.51, "from_the_other_charges'_forms_Å": {"0": 4.4, "−2": 0.2}, "film's_change": {"furthest_move": "O by 1.29 Å", "move_over_0.5_Å": "5 O and 1 Zn", "bonds_broken": "2 In–O and 3 Zn–O", "bonds_made": "1 In–O and 2 Zn–O"}, "formation_energy_eV": {"HSE06, relaxed": 0.8}}}, {"charge": "−2", "starting_structures": "39", "it_is": "an oxide ion", "its_anions": [{"atom": "O", "its_metals_(and_how_many_O_each_has)": "Zn at 2.12 Å (5 O), Zn at 2.15 Å (5 O), In at 2.15 Å (6 O), In at 2.18 Å (6 O), Zn at 2.20 Å (5 O)", "Bader_charge_e": -1.32}], "from_the_chosen_site_Å": 2.38, "film's_change": {"furthest_move": "O by 1.38 Å", "move_over_0.5_Å": "2 O and 2 Zn", "bonds_broken": "1 In–O and 3 Zn–O", "bonds_made": "1 Zn–O"}, "atoms_within_3.5_Å_xyz": "O 0.00 0.00 0.00; Zn -0.28 -0.55 2.03; Zn 1.79 1.00 0.66; In -0.33 1.47 -1.54; In 1.02 -1.88 -0.38; Zn -2.08 -0.65 -0.26; O -1.03 -2.18 -1.00; O 0.77 1.17 2.32; O 1.79 1.71 -1.24; O 2.73 -0.77 0.45; O -2.43 1.10 -1.11; O 0.78 -2.25 1.74; O -2.23 -0.74 1.79; O -0.64 3.13 -0.14; O 1.36 -1.50 -2.55; O -1.04 0.23 -3.18; Zn -0.44 2.80 1.85; Zn 2.11 0.38 -2.71", "its_own_atoms'_wavenumbers_cm⁻¹": [496, 411, 366], "highest_filled_Kohn–Sham_level,_where_it's_over_the_valence_edge_and_lies_at_the_defect,_from_the_conduction_edge_eV": {"r²SCAN": -0.25, "HSE06": -1.33, "DD-PBE0": -2.05, "HISS": -2.19, "HSE06, relaxed": -1.38}, "formation_energy_eV": {"r²SCAN": 0.28, "HSE06": 0.15, "DD-PBE0": -0.5, "HISS": -0.81, "HSE06, relaxed": 0.1}, "of_which_the_images'_correction_in_r²SCAN_eV": 0.49, "to_add_for_a_free_energy_eV": {"against": "0.2 bar of O₂", "100 °C": 0.39}}], "between_the_charges'_forms_in_r²SCAN_Å": {"0 and −1": 4.4, "0 and −2": 4.3, "−1 and −2": 0.1}, "levels_from_the_conduction_edge_eV": {"(0/−2)": {"r²SCAN": -0.22, "HSE06": -0.36, "DD-PBE0": -0.68, "HISS": -0.75, "HSE06, relaxed": -0.37}, "(0/−1)": {"r²SCAN": -0.12, "HSE06": -0.02, "DD-PBE0": -0.34, "HISS": -0.4, "HSE06, relaxed": -0.06}, "(−1/−2)": {"r²SCAN": -0.32, "HSE06": -0.7, "DD-PBE0": -1.02, "HISS": -1.1, "HSE06, relaxed": -0.69}}, "those_levels_over_the_valence_edge_eV": {"(0/−2)": {"r²SCAN": 0.64, "HSE06": 1.59, "DD-PBE0": 1.99, "HISS": 2.06, "HSE06, relaxed": 1.61}, "(0/−1)": {"r²SCAN": 0.74, "HSE06": 1.93, "DD-PBE0": 2.33, "HISS": 2.41, "HSE06, relaxed": 1.93}, "(−1/−2)": {"r²SCAN": 0.53, "HSE06": 1.25, "DD-PBE0": 1.65, "HISS": 1.71, "HSE06, relaxed": 1.3}}, "correlation_energy_U,_the_second_electron's_level_less_the_first's_eV": {"r²SCAN": -0.21, "HSE06": -0.68, "DD-PBE0": -0.68, "HISS": -0.7, "HSE06, relaxed": -0.63}, "stablest_of_these_charges_at_the_conduction_edge,_before_any_hop": {"r²SCAN": "−2", "HSE06": "−2", "DD-PBE0": "−2", "HISS": "−2", "HSE06, relaxed": "−2"}, "those_methods_agree_on_it": true, "notes": ["At charge −2, in r²SCAN, the highest filled level lies over the conduction edge or within 0.3 eV of it, so in a larger cell the band may take its electrons."], "note_on_the_runs": "A run of rough relaxations has up to four, with the time of all and the steps of the longest.", "run_times": ["rough r²SCAN relaxations of a search, in our DFT code, 48 runs (150 to 151 atoms): 68 to 1,085 s each on 4 vCPUs (AMD EPYC, AMD EPYC 9755, Intel Xeon).", "relaxations with a learned potential, and not DFT, 2 runs (151 atoms): 6 to 7 s each on one shared H100.", "r²SCAN relaxation and single point, in our DFT code, 12 runs (150 to 151 atoms): 219 to 604 s each on 8 vCPUs (AMD EPYC, AMD EPYC 9755, Intel Xeon, Intel Xeon 6975P-C).", "single points in HSE06, DD-PBE0, HISS, with the search for lower states, in our DFT code, 7 runs (150 to 151 atoms): 38 to 85 s each on one H100.", "HSE06 relaxation and single point, in our DFT code, 9 runs (150 to 151 atoms): 19 to 46 s each on one H100.", "r²SCAN force constants by finite differences, in our DFT code, 4 runs (150 to 151 atoms): 123 to 446 s each on 8 vCPUs (AMD EPYC, Intel Xeon).", "the molecule O₂ in each method, in our DFT code (2 atoms): 44 s on one H200.", "single points in r²SCAN, HSE06, DD-PBE0, HISS, with the search for lower states, in our DFT code (150 atoms): 101 s on one H100.", "single points in HSE06, with the search for lower states, in our DFT code (150 atoms): 36 s on one H100."]}